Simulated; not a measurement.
{"formula": "Rb3Co2F9", "space_group": "C2", "property": "orbital make-up of the electronic states", "method": {"name": "r²SCAN+U (U = 2.3 eV on Co), with Löwdin's projections of the states", "program": "our DFT code", "known_error": "In our tests on eleven compounds of Cr to Ni, VASP's U, which acts on other orbitals than our DFT code's, gave the d states 1 to 9 points more of the valence edge, in one made the lowest empty state another band's, and moved the d states' centre up by up to 0.4 eV and the anion's p down by up to 0.6 in the five where those were compared, while another choice of orbitals often changes a share by 10 to 60% of itself."}, "notes": ["Our DFT code projects the states on free atoms' orbitals, made orthogonal by Löwdin's method, and our own script averages over energy, so counts and shares are approximate.", "A shell's centre is the mean energy of the middle 80% of its filled states, over all its element's atoms, and its marks are the means around their 10% and 90% points. Its count includes its share of the bonds, so a formally empty shell has one too.", "What a shell has below the lowest energy that is counted, as in the 2s bands of N, O and F, is left out, so its count can be short.", "Energies are from the valence-band top, and states are counted down to −12 eV, or −17 for Rb 4p. A shell may have gaps between its marks, so its centre is a mean and needn't be a level. Weight in a distant band can pull a mark far out, and the centre too.", "The U lowers the filled states of the shell that it acts on and raises the empty ones, so these figures depend on its size.", "The shares of the highest filled and the lowest empty state are means over any states that are degenerate with them. Those within 0.3 eV can differ, since a flatter band nearby can outweigh that state.", "The rest of the states lies in shells that aren't named, such as most elements' outer s, or in no orbital, as between the atoms. Most metals' empty p shells aren't projected on, so their neighbours' counts and shares take in part of that weight.", "These states are calculated without spin–orbit coupling, which would split Rb 4p.", "The remaining notes are on the crystal's structure and ground state.", "In our tests on five chlorides and bromides, the gap in r²SCAN with a U was up to 1.5 eV too narrow. We have tested no fluoride, whose gap may be several eV too narrow.", "r²SCAN+U can choose the wrong magnetic order, or give one to a crystal that really has none.", "With a U, an order of the d orbitals can distort a crystal far more than it really does."], "caution": "The crystal's structure or ground state is in some doubt; see the notes after the results.", "structure": {"cell": {"a": 10.148, "b": 5.84, "c": 7.43, "beta": 90.15}, "sites": [["Rb", "2a", 0, 0, 0], ["Rb", "4c", 0.1663, 0.5111, 0.6377], ["Co", "4c", 0.1668, 0.5047, 0.1556], ["F", "2a", 0, 0.502, 0], ["F", "4c", 0.0884, 0.2797, 0.2881], ["F", "4c", 0.0913, 0.7366, 0.2951], ["F", "4c", 0.18, 0.0131, 0.7104], ["F", "4c", 0.2462, 0.7403, 0.9949]], "relaxed_in": "r²SCAN+U (U = 2.3 eV on Co)", "starting_structure": "a calculated one from the Alexandria database"}, "values": {"filled_shells": {"Rb 4p": {"electrons_per_atom": 6.0, "centre_eV": -7.05, "lower_mark_eV": -7.3, "upper_mark_eV": -6.3}, "Co 3d": {"electrons_per_atom": 6.6, "centre_eV": -4.2, "lower_mark_eV": -6.2, "upper_mark_eV": -0.4}, "F 2p": {"electrons_per_atom": 5.7, "centre_eV": -1.89, "lower_mark_eV": -4.1, "upper_mark_eV": -0.6}}, "shares_within_0.3_eV_of_the_valence_band_top_percent": {"F 2p": 64, "Co 3d": 34, "the rest": 2}, "shares_within_0.3_eV_of_the_conduction_band_bottom_percent": {"Co 3d": 85, "F 2p": 15, "the rest": 1}, "shares_of_the_highest_filled_state_percent": {"F 2p": 52, "Co 3d": 46, "the rest": 1}, "shares_of_the_lowest_empty_state_percent": {"Co 3d": 83, "F 2p": 16, "the rest": 1}}, "ground_state": {"method": "r²SCAN+U", "program": "our DFT code", "energy_above_hull_meV_per_atom": 27, "magnetic_order": "antiferromagnetic"}, "notes_on_the_results": {"notes": ["The highest energy at which Rb 4p holds most of the states is −6.60 eV, and the next band begins 0.25 eV above that.", "The remaining notes are on the crystal's structure and ground state.", "The crystal's relaxation began in space group P-3m1 with 14 atoms in the primitive cell, and didn't keep that symmetry.", "The electrons with a U may settle in several states, and this is the lowest that a search found in this cell."]}, "run_times": {"this_property": ["Our DFT code, r²SCAN+U single point with density of states (14 atoms, 100 k-points, 968-point k-mesh for the density of states, spin-polarised): 5.0 min on 16 vCPUs (Intel Xeon)."]}}